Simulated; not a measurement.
{"material": "amorphous Zn₀.₈Ta₀.₂O₁.₃ on monolayer WS₂", "family": "amorphous insulators on monolayer channels", "design": {"channel": "WS2", "host": "Zn", "guest": "Ta", "share": 0.2, "nitrogen": 0}, "what": "one cell of amorphous Zn₀.₈Ta₀.₂O₁.₃", "formula": "Ta10Zn40O65", "method": "Quenched from the melt with the learned potential PET-MAD, which also gave the vibrations, and relaxed with its cell in r²SCAN (our DFT code). The gap with vibrations is from one snapshot, so its difference from the gap at rest is noisy. A gap is at Γ. It passes over one filled level for every 20 anions, and up to as many empty ones that are spread over fewer than ten atoms. The optical permittivity is from r²SCAN in VASP.", "check_against_measurements": {"summary": "This method failed its check, against 20 barriers for holes by photoemission on MoS₂ and WS₂ of one or more layers. A change of insulator was 1.31 eV off (root mean square), where 0.5 was allowed and predicting no change gives 1.28. The values were 1.0 eV off, and the worst, one each of TiO₂ and ZnO, 2.5 eV. Three changes of channel on silica were 0.95 eV off, against 0.57. Six conduction edges by internal photoemission were from 0.4 eV too low to 1.4 eV too high. These figures are from before hydrogen was tethered to the anions in the melt. The channel's gap, which the barrier for electrons subtracts, is unchecked, as are the density, the permittivity and the bonds.", "properties": {}}, "caveats": ["By our own rule, a cell is partly crystallised if its cations' strongest Bragg peak is over half a perfect crystal's. Glassy ones have 0.15 to 0.4 of it, and some lie between.", "The hybrid's gaps of these glasses can miss those of real films by about 2 eV either way. Silica's is 9.9 eV against a measured 8.9 (Afanas'ev and Stesmans, 2000)."], "quench_ps": 15.6, "partly_crystallised": false, "density_g_cm3": 6.15, "optical_permittivity_zz": 3.894, "gap_ev": {"r2scan": 2.46, "hse06": 3.68, "dielectric_dependent_pbe0": 4.481, "dielectric_dependent_pbe0_with_vibrations": 4.283}, "cations": {"Ta": {"anions_around": 5.4, "median_bond_angstrom": 1.952}, "Zn": {"anions_around": 4.075, "median_bond_angstrom": 1.977}}, "largest_force_left_ev_angstrom": 0.032, "structure_from_learned_potential": {"lattice_angstrom": [[11.383, 0.0, 0.0], [0.0, 11.383, 0.0], [0.0, 0.0, 11.383]], "sites_fractional": [["O", 0.4949, 0.0993, 0.2085], ["O", 0.8768, 0.3021, 0.9556], ["O", 0.1428, 0.8624, 0.9439], ["O", 0.5803, 0.7287, 0.5323], ["Zn", 0.8255, 0.6093, 0.8795], ["O", 0.2591, 0.3388, 0.5193], ["O", 0.035, 0.0305, 0.8178], ["Zn", 0.7062, 0.0846, 0.5424], ["Zn", 0.6502, 0.1179, 0.2828], ["Zn", 0.6569, 0.5993, 0.6301], ["O", 0.0565, 0.6705, 0.1436], ["Ta", 0.3502, 0.1701, 0.8445], ["Zn", 0.5504, 0.8929, 0.4497], ["Zn", 0.7691, 0.2796, 0.0756], ["Zn", 0.1661, 0.6206, 0.7773], ["O", 0.4707, 0.3587, 0.6221], ["Ta", 0.4178, 0.2592, 0.496], ["Zn", 0.124, 0.029, 0.9625], ["Zn", 0.0611, 0.8796, 0.3906], ["Zn", 0.3356, 0.1053, 0.28], ["O", 0.2911, 0.6836, 0.1847], ["O", 0.5132, 0.5823, 0.7223], ["O", 0.728, 0.1237, 0.1198], ["O", 0.2749, 0.2214, 0.7089], ["Zn", 0.2078, 0.3659, 0.1835], ["Zn", 0.8285, 0.6494, 0.4089], ["O", 0.814, 0.6367, 0.5841], ["O", 0.8673, 0.8797, 0.0054], ["O", 0.0938, 0.9326, 0.5794], ["O", 0.9184, 0.7957, 0.4241], ["O", 0.0791, 0.1671, 0.6003], ["Ta", 0.7387, 0.3832, 0.4499], ["O", 0.2316, 0.6034, 0.9367], ["Zn", 0.5571, 0.413, 0.9349], ["Zn", 0.493, 0.3779, 0.2044], ["O", 0.8998, 0.8821, 0.7192], ["Zn", 0.2769, 0.433, 0.9538], ["Zn", 0.9846, 0.8444, 0.8698], ["O", 0.0384, 0.4141, 0.5611], ["O", 0.2169, 0.1721, 0.9429], ["O", 0.703, 0.2741, 0.3363], ["O", 0.327, 0.0044, 0.786], ["O", 0.4971, 0.8339, 0.794], ["O", 0.3259, 0.9468, 0.2046], ["Zn", 0.054, 0.2619, 0.9615], ["Zn", 0.193, 0.0616, 0.5162], ["O", 0.5297, 0.575, 0.9908], ["Zn", 0.3954, 0.458, 0.7296], ["O", 0.7677, 0.3292, 0.6031], ["O", 0.4077, 0.3358, 0.8772], ["Zn", 0.5376, 0.6828, 0.8624], ["Zn", 0.1781, 0.7752, 0.5747], ["Zn", 0.2847, 0.8443, 0.8397], ["Zn", 0.5628, 0.1725, 0.0665], ["O", 0.3534, 0.4177, 0.1119], ["Zn", 0.7097, 0.8065, 0.9957], ["O", 0.645, 0.9693, 0.658], ["O", 0.8575, 0.4812, 0.7727], ["O", 0.6719, 0.9893, 0.3905], ["O", 0.1196, 0.4001, 0.0341], ["Ta", 0.4799, 0.9669, 0.7048], ["Zn", 0.9333, 0.7716, 0.5962], ["O", 0.7079, 0.7299, 0.8364], ["Ta", 0.5425, 0.6447, 0.3817], ["O", 0.0185, 0.118, 0.0749], ["O", 0.5938, 0.8798, 0.0887], ["O", 0.8565, 0.1579, 0.7323], ["O", 0.3381, 0.1165, 0.4552], ["O", 0.283, 0.7383, 0.7035], ["O", 0.226, 0.4555, 0.7382], ["O", 0.8662, 0.0354, 0.5322], ["Zn", 0.4244, 0.6986, 0.6171], ["O", 0.6239, 0.498, 0.4679], ["Zn", 0.5957, 0.2644, 0.6892], ["Zn", 0.1494, 0.6351, 0.2788], ["Zn", 0.6546, 0.6035, 0.1459], ["Zn", 0.0692, 0.5579, 0.0056], ["O", 0.503, 0.133, 0.7554], ["O", 0.4216, 0.9151, 0.5618], ["Ta", 0.0519, 0.1276, 0.2455], ["Zn", 0.3152, 0.8089, 0.3026], ["O", 0.0292, 0.3125, 0.785], ["Ta", 0.8389, 0.3141, 0.7918], ["O", 0.4354, 0.3335, 0.3547], ["Ta", 0.446, 0.9482, 0.0856], ["O", 0.3945, 0.5968, 0.4627], ["O", 0.0604, 0.665, 0.6472], ["O", 0.2052, 0.1997, 0.2205], ["Ta", 0.9747, 0.0463, 0.6662], ["Zn", 0.8347, 0.9433, 0.3863], ["O", 0.7776, 0.645, 0.0496], ["Zn", 0.2888, 0.4774, 0.4267], ["O", 0.4476, 0.0819, 0.9801], ["O", 0.522, 0.5485, 0.2371], ["Zn", 0.2087, 0.7463, 0.0497], ["O", 0.9263, 0.0025, 0.2551], ["O", 0.1313, 0.0267, 0.3552], ["Zn", 0.8584, 0.0197, 0.0962], ["O", 0.3703, 0.8386, 0.9931], ["Zn", 0.0218, 0.3978, 0.3913], ["O", 0.5706, 0.1851, 0.5242], ["O", 0.9813, 0.2549, 0.3116], ["O", 0.1589, 0.4696, 0.3174], ["Zn", 0.9459, 0.536, 0.6366], ["Zn", 0.7343, 0.8532, 0.7299], ["Ta", 0.142, 0.3253, 0.6595], ["O", 0.982, 0.6682, 0.9062], ["O", 0.1844, 0.7597, 0.4004], ["O", 0.6737, 0.326, 0.83], ["Zn", 0.9219, 0.7354, 0.0813], ["O", 0.6077, 0.337, 0.0827], ["O", 0.4807, 0.7894, 0.3281], ["O", 0.697, 0.6731, 0.3114], ["O", 0.8643, 0.4747, 0.3922], ["Zn", 0.3986, 0.5865, 0.1036]]}, "structure_after_r2scan": {"lattice_angstrom": [[11.395, 0.006, 0.501], [0.006, 11.269, -0.115], [0.501, -0.115, 11.513]], "sites_fractional": [["O", 0.4834, 0.0905, 0.1996], ["O", 0.864, 0.2967, 0.9778], ["O", 0.1389, 0.8622, 0.9493], ["O", 0.5737, 0.7276, 0.5292], ["Zn", 0.8273, 0.6098, 0.8838], ["O", 0.2624, 0.3397, 0.5223], ["O", 0.0348, 0.0344, 0.8261], ["Zn", 0.7429, 0.0933, 0.5604], ["Zn", 0.6229, 0.0977, 0.2883], ["Zn", 0.6498, 0.5987, 0.6209], ["O", 0.0536, 0.6733, 0.1468], ["Ta", 0.3523, 0.1734, 0.8453], ["Zn", 0.5648, 0.8881, 0.4504], ["Zn", 0.7604, 0.2931, 0.1178], ["Zn", 0.15, 0.6213, 0.7777], ["O", 0.4761, 0.3304, 0.6011], ["Ta", 0.4202, 0.2717, 0.4597], ["Zn", 0.12, 0.0296, 0.9668], ["Zn", 0.0673, 0.8827, 0.4059], ["Zn", 0.3178, 0.1072, 0.2643], ["O", 0.2915, 0.6862, 0.1792], ["O", 0.5084, 0.5693, 0.7158], ["O", 0.7238, 0.1249, 0.1394], ["O", 0.27, 0.2228, 0.7245], ["Zn", 0.2003, 0.3763, 0.1858], ["Zn", 0.8286, 0.6443, 0.4255], ["O", 0.8071, 0.6458, 0.6016], ["O", 0.8623, 0.8746, 0.0201], ["O", 0.1108, 0.9301, 0.5827], ["O", 0.9245, 0.7888, 0.4306], ["O", 0.0941, 0.1625, 0.6076], ["Ta", 0.7191, 0.3721, 0.418], ["O", 0.2264, 0.6081, 0.9289], ["Zn", 0.5583, 0.4084, 0.9287], ["Zn", 0.482, 0.3849, 0.1887], ["O", 0.9077, 0.8796, 0.7333], ["Zn", 0.2833, 0.4492, 0.9574], ["Zn", 0.9848, 0.8416, 0.8788], ["O", 0.0325, 0.3986, 0.577], ["O", 0.2219, 0.1679, 0.9563], ["O", 0.7403, 0.395, 0.2518], ["O", 0.3374, 0.0034, 0.792], ["O", 0.4968, 0.8182, 0.7671], ["O", 0.3104, 0.9437, 0.1937], ["Zn", 0.0572, 0.2636, 0.9746], ["Zn", 0.2062, 0.0618, 0.5102], ["O", 0.5253, 0.5706, 0.9735], ["Zn", 0.3962, 0.4401, 0.7157], ["O", 0.7311, 0.2649, 0.5477], ["O", 0.4067, 0.3412, 0.8689], ["Zn", 0.5345, 0.6809, 0.8549], ["Zn", 0.1823, 0.7627, 0.5699], ["Zn", 0.2827, 0.8428, 0.8366], ["Zn", 0.5737, 0.1603, 0.062], ["O", 0.3461, 0.4315, 0.1084], ["Zn", 0.7055, 0.7882, 0.0162], ["O", 0.663, 0.9743, 0.6675], ["O", 0.857, 0.4721, 0.7791], ["O", 0.6827, 0.0022, 0.4089], ["O", 0.1163, 0.4047, 0.0422], ["Ta", 0.4912, 0.9693, 0.7019], ["Zn", 0.9355, 0.7716, 0.6015], ["O", 0.7077, 0.7311, 0.8513], ["Ta", 0.5351, 0.6444, 0.3792], ["O", 0.0132, 0.1239, 0.0862], ["O", 0.5815, 0.8778, 0.0893], ["O", 0.8654, 0.1658, 0.7282], ["O", 0.3494, 0.1233, 0.4346], ["O", 0.273, 0.7396, 0.7007], ["O", 0.226, 0.4603, 0.7298], ["O", 0.8924, 0.0153, 0.5407], ["Zn", 0.4232, 0.6924, 0.6294], ["O", 0.6168, 0.4913, 0.4677], ["Zn", 0.6062, 0.2706, 0.6826], ["Zn", 0.1428, 0.6388, 0.2764], ["Zn", 0.708, 0.5567, 0.1881], ["Zn", 0.0653, 0.5601, 0.007], ["O", 0.5077, 0.1396, 0.7419], ["O", 0.4383, 0.9468, 0.559], ["Ta", 0.0397, 0.1284, 0.2558], ["Zn", 0.3212, 0.8097, 0.2955], ["O", 0.0346, 0.3107, 0.8049], ["Ta", 0.8489, 0.3093, 0.8199], ["O", 0.3913, 0.3656, 0.3333], ["Ta", 0.439, 0.9479, 0.0737], ["O", 0.3898, 0.5951, 0.4664], ["O", 0.0561, 0.6574, 0.6396], ["O", 0.1902, 0.2084, 0.2245], ["Ta", 0.9873, 0.0412, 0.6751], ["Zn", 0.8395, 0.934, 0.3953], ["O", 0.783, 0.6361, 0.0601], ["Zn", 0.275, 0.4834, 0.4223], ["O", 0.4588, 0.0812, 0.97], ["O", 0.5303, 0.5545, 0.2336], ["Zn", 0.2128, 0.7455, 0.0471], ["O", 0.928, 0.9939, 0.2581], ["O", 0.1256, 0.0347, 0.3604], ["Zn", 0.8569, 0.0214, 0.1073], ["O", 0.3723, 0.8347, 0.9798], ["Zn", 0.0121, 0.3889, 0.4105], ["O", 0.583, 0.2479, 0.3864], ["O", 0.9539, 0.2487, 0.3313], ["O", 0.1426, 0.475, 0.3286], ["Zn", 0.935, 0.5322, 0.633], ["Zn", 0.7388, 0.8537, 0.7444], ["Ta", 0.1455, 0.3258, 0.666], ["O", 0.9887, 0.6605, 0.8971], ["O", 0.1877, 0.7586, 0.3988], ["O", 0.6788, 0.3201, 0.8211], ["Zn", 0.9198, 0.7383, 0.0958], ["O", 0.5962, 0.3276, 0.0702], ["O", 0.4822, 0.7935, 0.333], ["O", 0.7058, 0.6667, 0.3271], ["O", 0.8567, 0.4677, 0.4365], ["Zn", 0.4166, 0.5964, 0.1051]]}, "run_times": ["r²SCAN and HSE06 on the channel in our DFT code, 2 runs (3 to 12 atoms): 22 to 28 s each on 16 vCPUs (AMD EPYC, Intel Xeon).", "melt, quench and vibrations of the glass with PET-MAD, 6 runs (115 atoms): 2,824 to 3,117 s each on 4 vCPUs (AMD EPYC).", "r²SCAN relaxation of the glass in our DFT code, 6 runs (115 atoms): 147 to 1,244 s each on 16 vCPUs (AMD EPYC, Intel Xeon).", "levels of the glass in our DFT code, once with HSE06 and twice with dielectric-dependent PBE0, 6 runs (115 atoms): 307 to 850 s each on 16 vCPUs (AMD EPYC, Intel Xeon).", "melt and quench of the film with PET-MAD, 16 runs (150 atoms): 2,291 to 3,642 s each on 4 vCPUs (AMD EPYC).", "relaxation of the sheet on the film with PET-MAD and D3, 16 runs (186 atoms): 314 to 884 s each on 4 vCPUs (AMD EPYC, Intel Xeon).", "r²SCAN+rVV10 relaxation of the stack in our DFT code, 16 runs (186 atoms): 72 to 226 s each on 16 vCPUs (AMD EPYC, Intel Xeon)."]}